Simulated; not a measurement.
{"formula": "Y8RhAu2", "space_group": "C2/m", "property": "relaxed structure and formation energy", "method": {"name": "r²SCAN", "program": "our DFT code", "known_error": "On alloys and other crystals with few anions or none in our tests, it missed measured formation enthalpies by 0.05 eV per atom and volumes by 1.5% on average. Its competing phases and elements may have used any of our builds. Put on one zero, their energies agreed within 0.13 meV per atom in nine of ten, but about one magnetic run in fifty ended in another state."}, "notes": ["A learned potential took the relaxation's first steps, and DFT finished it. No distortion of lower symmetry was looked for, except any that an order of spins or orbitals brings, so the crystal may be unstable against one.", "The values with spin–orbit coupling rest on a further run, with no atom moved and the spins started along c. All the others leave it out. In our tests on six compounds, our DFT code and VASP differed by 0.01 eV per atom on average in the coupling's effect on the formation energy.", "The hull is built from a list of measured and predicted phases of these elements, in the same method. Most of those were relaxed by a learned potential and then loosely by DFT, which in a few left the potential's cell as it was.", "In our tests the cohesive energies of 22 transition metals missed by 0.4 eV per atom on average, and a compound carries its elements' errors in proportion.", "The states at the Fermi level are averaged over about 0.1 eV.", "A label such as Y1 counts that element's sites, in the structure's order.", "The formation energy is relative to hcp Y (ferromagnetic in r²SCAN, unlike the real metal; the moments lower that metal by about 40 meV per Y atom), fcc Rh and fcc Au.", "Our list of phases has no other structure of this formula, so none was compared."], "caution": "Some of these results are doubtful; see the notes after them.", "values": {"formation_energy_eV_per_atom": -0.521, "energy_above_hull_meV_per_atom": 55, "cohesive_energy_eV_per_atom": 4.63, "band_gap_eV": 0.0, "states_at_fermi_level_per_eV_per_atom": 0.64, "unenhanced_sommerfeld_coefficient_mJ_per_K2_per_mol_of_atoms": 1.51, "density_g_per_cm3": 6.81, "volume_Å3_per_atom": 26.79, "magnetic_order": "ferromagnetic", "kind_of_order_is_decided_in_this_method": false, "net_moment_μB_per_formula_unit": 1.07, "formation_energy_with_spin_orbit_eV_per_atom": -0.539, "band_gap_with_spin_orbit_eV": 0.0, "states_at_fermi_level_with_spin_orbit_per_eV_per_atom": 0.64, "dimensions_of_bonding": 3, "is_polar": false, "nearest_neighbours_Å": {"Y–Au": 2.85, "Y–Rh": 2.92}, "neighbours": {"Y1": "1 Rh at 2.93 Å, 2 Au at 3.39 Å and 8 Y at 3.41 to 3.75 Å", "Y2": "3 Au (1 at 2.88 and 2 at 3.16 Å), 1 Rh at 2.92 Å and 7 Y at 3.43 to 3.75 Å", "Y3": "3 Au (1 at 2.85 and 2 at 3.29 Å) and 8 Y at 3.43 to 3.66 Å", "Y4": "1 Au at 2.90 Å, 2 Rh at 3.06 Å and 5 Y (1 at 3.32, 2 at 3.41 and 2 at 3.43 Å)", "Rh": "8 Y (2 at 2.92, 2 at 2.93 and 4 at 3.06 Å) [cube]", "Au": "9 Y at 2.85 to 3.39 Å"}, "lowest_mixture_of_other_formulas": [{"formula": "Y2Au", "space_group": "Pnma", "share_of_atoms": 0.545, "formation_energy_eV_per_atom": -0.709, "structure_is_from": "the Materials Project"}, {"formula": "Y3Rh", "space_group": "Pnma", "share_of_atoms": 0.364, "formation_energy_eV_per_atom": -0.52, "structure_is_from": "the Materials Project"}, {"formula": "Y", "share_of_atoms": 0.091}], "energy_above_that_mixture_meV_per_atom": 55}, "structure": {"cell": {"a": 17.551, "b": 5.142, "c": 6.808, "beta": 106.41}, "sites": [["Y", "4i", 0.0894, 0, 0.435], ["Y", "4i", 0.1621, 0, 0.9672], ["Y", "4i", 0.2984, 0, 0.6841], ["Y", "4i", 0.469, 0, 0.2091], ["Rh", "2a", 0, 0, 0], ["Au", "4i", 0.3131, 0, 0.2772]], "relaxed_in": "r²SCAN", "before_relaxation": {"source": "a calculated one from the Alexandria database", "space_group": "C2/m", "cell": {"a": 17.557, "b": 5.145, "c": 6.813, "beta": 105.44}, "sites": [["Y", "4i", 0.089, 0, 0.4383], ["Y", "4i", 0.1606, 0, 0.9696], ["Y", "4i", 0.2975, 0, 0.6831], ["Y", "4i", 0.4699, 0, 0.2123], ["Rh", "2a", 0, 0, 0], ["Au", "4i", 0.3122, 0, 0.2734]]}}, "notes_on_the_results": {"notes": ["The magnetic order is undecided, since the lowest states are too close to rank with confidence. DFT often gives a metal weak moments that the real one lacks, so this one's may not be real."]}, "run_times": {"relaxation_and_ground_state": ["The learned potential PET-MAD, first guess at the structure, which DFT may not use (11 atoms): 16 s on 4 vCPUs (AMD EPYC).", "Our DFT code, r²SCAN single point, 2 runs (11 atoms): 14 s (135 k-points, light settings) and 20 s (36 k-points, spin-polarised) on 4 vCPUs (AMD EPYC).", "Our DFT code, r²SCAN single point, 19 runs: from 9 s (11 atoms, 320 k-points) to 3.4 min (22 atoms, 192 k-points, spin-polarised) on 16 vCPUs (AMD EPYC), summing to 15 min.", "Our DFT code, r²SCAN relaxation, 2 runs (11 atoms, 144 k-points): 18 s (6 steps) and 37 s (spin-polarised, 5 steps) on 16 vCPUs (AMD EPYC).", "Our DFT code, r²SCAN single point with band energies (11 atoms, 384 k-points, bands at 233 k-points, spin-polarised): 55 s on 16 vCPUs (AMD EPYC).", "Our DFT code, r²SCAN single point with density of states (11 atoms, 72 k-points, 576-point k-mesh for the density of states, spin-polarised): 28 s on 16 vCPUs (AMD EPYC).", "Our DFT code, r²SCAN+SOC single point with density of states (11 atoms, 72 k-points, 576-point k-mesh for the density of states): 1.8 min on 16 vCPUs (AMD EPYC).", "Together these used 5.2 vCPU-hours."]}}